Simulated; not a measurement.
{"material": "amorphous SiO₂/largely crystalline HfO₂ with an oxide layer of Pr", "family": "dipole layers between amorphous silica and largely crystalline hafnia", "design": {"dopant": "Pr", "codopant": null, "share": 50}, "added_cations_1e14_per_cm2": {"Pr": 7.26}, "method": "Learned potentials made this structure. NEP89 quenched the two films, and PET-MAD relaxed them, and then, with every mass set to 25 u, melted the middle of the stack at 5000 K, held it at 3200 K for 4.5 ps, cooled it to 1400 K in 9 ps and then to 100 K, and relaxed it. r²SCAN in our DFT code at 500 eV (PAW, Γ point, dipole correction) then relaxed it for up to 12 steps, towards 0.12 eV/Å. Atoms tagged 0 stayed where the potentials put them, and those tagged 2 moved as one body. The undoped stacks' and crystalline oxides' values were calculated beforehand in our DFT code, with the same PAW files. A threshold shift is the vacuum step of a blank, which is the same stack with a layer of HfO₂, less this stack's. The learned potential is poor for open 4f shells, so it melted La in place of Pr, and only the DFT relaxation tells the two apart. There Pr is trivalent, with its 4f electrons held in the core, so their levels are left out of the gap.", "check_against_measurements": "This method missed its check: for six elements, differences between mean shifts were 0.32 V off, where 0.25 was allowed and predicting no change gives 0.44. That supports a large change's direction, and not its size. The other quantities are unchecked. No measured shift was compared for Pr.", "limits": "There is no silicon channel, gate metal or fixed charge, and the layer was put at the interface by hand. The potentials have no explicit long-range electrostatics. PET-MAD's energies favour large dipoles more than r²SCAN's do, so it probably exaggerates differences between layers. The slab's free faces can set its gap. The melt's height is fixed by an assumed volume for each oxide, which the added thickness mostly repeats.", "note": "This is one small glass. Its step scatters from glass to glass by 0.6 to 1.2 V, depending on the layer, so only the mean of many is a prediction. A state's shares are as our DFT code divides it among the atoms, and another division would give other shares.", "caution": "Some of these results are doubtful; see the notes after them.", "zero_of_the_shifts": "The blank only adds HfO₂ to HfO₂, which should shift nothing, yet its vacuum step lies 0.26 ± 0.05 V from that of the stack with no layer, for an unknown cause. So the zero of these shifts is unsure by about that much, and those from the blank were mostly more negative than the measured ones.", "threshold_shift_of_all_cells_V": {"mean": -0.682, "standard_error": 0.071, "cells": 128, "mean_from_the_stack_with_no_layer": -0.417}, "r2SCAN": {"vacuum_step_hafnia_less_silica_eV": 0.351, "slab_gap_eV": 2.968, "highest_filled_state_shares": {"O": 0.95, "Si": 0.0, "Hf": 0.04, "Pr": 0.0}, "lowest_empty_state_shares": {"O": 0.56, "Si": 0.42, "Hf": 0.0, "Pr": 0.02}, "threshold_shift_V": -1.844, "largest_force_left_eV_per_angstrom": 0.119, "dopants": {"Pr": {"effective_coordination_number": 5.36, "oxygen_bond_angstrom": 2.392, "share_of_its_oxygens_on_Si": 0.52, "share_of_its_oxygens_on_Hf": 0.52}}, "Si_O_Si_bridges": 39, "oxygens_on_one_Si": 17, "O_O_bonds": 0}, "HSE06_on_that_structure": {"vacuum_step_hafnia_less_silica_eV": 0.279, "slab_gap_eV": 3.996}, "structure_from_the_learned_potentials": {"cell_angstrom": [10.5, 10.5, 29.0], "elements": "O Si Si O O Si Si O O Si O O Si O O O O O Si O O O O O O O O O Si O O Si O O O Si Si O O O Si O O O Si O O Si O O Si Si Si O Si O O O O Si O O Si Si Si O Si Si O O O O Hf Hf O Hf Hf O O O Hf Hf O O O O O O O O O O Hf O O O Hf Hf Hf O O O O O O Hf O Hf O O O O O O O O O Hf Hf Hf O O O Hf O O O Hf O O Hf Hf Hf O O Hf O O Hf O O Hf O Hf O Pr Pr Pr O O O Pr Pr O O O O O Pr O O Pr Pr O", "tags": "10001011111010010011000010101010111011110000100001011100011010100010011012111211221212221212222112122111222112121122222121111112121121222211112211111111111111111111", "positions_angstrom": [[0.534, 9.556, 10.145], [2.773, 7.508, 5.888], [5.548, 6.995, 6.692], [3.584, 1.217, 7.633], [2.241, 1.844, 9.731], [3.217, 6.475, 8.398], [10.048, 4.975, 10.456], [3.026, 3.95, 11.071], [3.612, 10.15, 12.484], [4.682, 9.875, 11.281], [8.299, 1.328, 12.185], [2.497, 7.604, 7.487], [1.852, 2.862, 10.944], [8.548, 8.969, 5.73], [0.393, 4.509, 6.466], [8.179, 9.205, 11.743], [6.854, 7.806, 7.204], [10.115, 5.268, 8.829], [3.659, 1.256, 9.223], [5.092, 8.364, 11.423], [9.142, 8.653, 8.3], [6.147, 5.694, 5.93], [2.276, 0.732, 5.5], [8.913, 0.657, 7.267], [0.42, 3.588, 10.672], [10.33, 0.14, 5.123], [1.796, 7.746, 12.861], [8.212, 4.478, 7.174], [0.545, 6.71, 12.824], [4.796, 1.503, 5.35], [1.118, 4.412, 18.01], [2.027, 4.667, 6.42], [3.274, 6.33, 10.004], [6.035, 0.326, 11.548], [4.884, 2.19, 9.667], [0.05, 9.358, 8.721], [5.931, 3.327, 9.246], [3.966, 10.306, 9.861], [3.21, 8.565, 15.68], [5.098, 3.851, 18.068], [6.69, 4.342, 6.631], [7.545, 0.778, 5.006], [4.416, 7.71, 5.736], [2.776, 3.269, 6.01], [7.661, 0.174, 11.27], [5.593, 3.934, 7.773], [2.401, 5.958, 5.452], [9.656, 5.201, 7.282], [9.346, 6.672, 6.671], [1.774, 6.618, 16.727], [8.824, 0.057, 5.735], [4.034, 5.201, 10.938], [8.179, 8.329, 13.136], [0.348, 6.138, 11.287], [1.202, 10.078, 5.828], [2.55, 5.073, 7.908], [4.798, 6.534, 8.052], [9.66, 7.571, 13.187], [5.515, 4.54, 10.311], [6.364, 1.635, 5.764], [7.431, 2.609, 9.135], [6.475, 1.238, 7.346], [1.868, 8.207, 16.48], [3.366, 1.736, 6.117], [7.773, 1.135, 8.329], [0.888, 9.844, 7.418], [0.498, 0.067, 15.692], [8.456, 7.984, 6.996], [6.737, 3.186, 5.518], [9.72, 0.083, 16.665], [7.94, 0.182, 9.625], [1.851, 8.677, 5.234], [4.711, 2.992, 19.822], [4.624, 2.088, 23.568], [0.175, 0.559, 14.174], [7.866, 8.431, 19.828], [1.256, 8.651, 19.84], [2.873, 0.94, 23.992], [0.684, 6.772, 19.285], [9.664, 5.741, 16.477], [2.871, 10.006, 22.464], [6.376, 10.004, 22.462], [10.335, 3.314, 15.566], [4.624, 3.341, 21.986], [6.395, 4.6, 20.271], [6.376, 8.631, 23.933], [9.874, 8.63, 23.944], [8.135, 8.593, 21.981], [8.28, 6.743, 18.667], [2.872, 6.192, 23.993], [6.394, 9.76, 20.369], [4.624, 0.616, 22.177], [9.871, 4.75, 22.468], [8.123, 5.869, 22.173], [6.375, 0.939, 23.991], [3.02, 4.491, 20.187], [4.593, 8.79, 19.765], [4.623, 7.339, 23.564], [8.081, 3.188, 19.965], [1.116, 8.593, 21.981], [8.126, 3.343, 21.984], [9.362, 1.821, 19.34], [6.489, 1.99, 19.65], [1.697, 8.962, 17.898], [1.123, 0.62, 22.175], [2.87, 4.752, 22.471], [4.622, 5.866, 22.178], [4.883, 3.75, 15.951], [2.826, 9.864, 20.393], [6.375, 3.381, 23.939], [4.823, 1.758, 16.116], [8.126, 0.62, 22.172], [3.025, 7.414, 19.935], [4.409, 6.298, 17.944], [1.122, 3.342, 21.988], [2.869, 8.632, 23.932], [6.374, 6.191, 23.991], [8.126, 2.086, 23.566], [6.374, 4.753, 22.468], [6.231, 5.642, 18.435], [4.625, 8.591, 21.981], [7.64, 2.236, 15.925], [9.832, 9.329, 20.193], [9.86, 5.482, 18.563], [6.984, 7.249, 13.292], [9.788, 4.455, 20.321], [8.189, 4.129, 18.157], [8.125, 7.339, 23.564], [3.019, 4.275, 15.683], [9.869, 3.379, 23.942], [2.659, 5.872, 18.741], [1.12, 4.822, 15.804], [1.12, 7.34, 23.565], [8.089, 9.318, 14.417], [9.87, 6.187, 23.993], [9.874, 10.001, 22.466], [9.873, 0.936, 23.993], [1.121, 5.867, 22.177], [3.934, 10.447, 16.366], [8.399, 4.253, 13.985], [0.757, 5.49, 13.889], [8.337, 4.112, 15.941], [2.873, 3.381, 23.944], [1.123, 2.086, 23.57], [4.666, 9.757, 18.04], [10.009, 2.744, 13.26], [4.377, 7.901, 13.561], [7.766, 0.908, 17.827], [6.072, 7.334, 19.674], [6.548, 5.171, 16.314], [4.478, 5.777, 12.347], [6.812, 5.027, 12.563], [6.386, 1.203, 14.177], [0.639, 8.826, 15.546], [8.616, 4.726, 11.083], [5.21, 9.916, 14.895], [1.967, 0.571, 16.139], [3.245, 1.868, 19.33], [8.862, 8.205, 16.269], [5.645, 3.459, 14.115], [7.755, 9.182, 17.974], [1.32, 10.026, 12.408], [1.189, 2.544, 19.64], [1.56, 1.974, 12.241]]}, "structure_after_r2SCAN": {"cell_angstrom": [10.5, 10.5, 29.0], "elements": "O Si Si O O Si Si O O Si O O Si O O O O O Si O O O O O O O O O Si O O Si O O O Si Si O O O Si O O O Si O O Si O O Si Si Si O Si O O O O Si O O Si Si Si O Si Si O O O O Hf Hf O Hf Hf O O O Hf Hf O O O O O O O O O O Hf O O O Hf Hf Hf O O O O O O Hf O Hf O O O O O O O O O Hf Hf Hf O O O Hf O O O Hf O O Hf Hf Hf O O Hf O O Hf O O Hf O Hf O Pr Pr Pr O O O Pr Pr O O O O O Pr O O Pr Pr O", "tags": "10001011111010010011000010101010111011110000100001011100011010100010011012111211221212221212222112122111222112121122222121111112121121222211112211111111111111111111", "positions_angstrom": [[0.522, 9.604, 10.138], [2.773, 7.508, 5.888], [5.548, 6.995, 6.692], [3.584, 1.217, 7.633], [2.206, 1.946, 9.635], [3.217, 6.475, 8.398], [9.978, 4.953, 10.436], [2.971, 3.981, 11.064], [3.754, 10.064, 12.468], [4.718, 9.807, 11.177], [8.32, 1.202, 12.139], [2.497, 7.604, 7.487], [1.812, 2.884, 10.913], [8.548, 8.969, 5.73], [0.393, 4.509, 6.466], [8.213, 9.082, 11.671], [6.854, 7.806, 7.204], [10.115, 5.268, 8.829], [3.626, 1.296, 9.22], [5.105, 8.292, 11.181], [9.142, 8.653, 8.3], [6.147, 5.694, 5.93], [2.276, 0.732, 5.5], [8.913, 0.657, 7.267], [0.328, 3.549, 10.716], [10.33, 0.14, 5.123], [1.834, 7.681, 12.718], [8.212, 4.478, 7.174], [0.594, 6.637, 12.753], [4.796, 1.503, 5.35], [1.253, 4.188, 17.798], [2.027, 4.667, 6.42], [3.271, 6.326, 10.001], [6.077, 0.239, 11.441], [4.887, 2.18, 9.664], [0.05, 9.358, 8.721], [5.93, 3.322, 9.248], [3.871, 10.339, 9.863], [3.382, 8.356, 15.526], [5.285, 3.6, 17.858], [6.69, 4.342, 6.631], [7.545, 0.778, 5.006], [4.416, 7.71, 5.736], [2.776, 3.269, 6.01], [7.7, 0.051, 11.212], [5.593, 3.934, 7.773], [2.401, 5.958, 5.452], [9.656, 5.201, 7.282], [9.346, 6.672, 6.671], [1.938, 6.407, 16.546], [8.824, 0.057, 5.735], [4.023, 5.195, 10.942], [8.228, 8.217, 13.081], [0.303, 6.109, 11.222], [1.202, 10.078, 5.828], [2.55, 5.073, 7.908], [4.798, 6.534, 8.052], [9.68, 7.42, 13.184], [5.496, 4.528, 10.305], [6.364, 1.635, 5.764], [7.43, 2.593, 9.133], [6.475, 1.238, 7.346], [2.036, 7.994, 16.305], [3.366, 1.736, 6.117], [7.773, 1.135, 8.329], [0.888, 9.844, 7.418], [0.672, -0.172, 15.502], [8.456, 7.984, 6.996], [6.737, 3.186, 5.518], [9.949, -0.148, 16.526], [7.981, 0.149, 9.584], [1.851, 8.677, 5.234], [4.871, 2.703, 19.586], [4.779, 1.796, 23.347], [0.255, 0.317, 14.004], [8.011, 8.219, 19.6], [1.406, 8.415, 19.637], [3.028, 0.648, 23.771], [0.828, 6.55, 19.062], [9.818, 5.568, 16.291], [3.026, 9.714, 22.243], [6.531, 9.712, 22.242], [10.48, 3.133, 15.391], [4.778, 3.049, 21.765], [6.561, 4.341, 20.054], [6.531, 8.339, 23.712], [10.029, 8.338, 23.723], [8.29, 8.301, 21.76], [8.445, 6.537, 18.446], [3.026, 5.9, 23.772], [6.533, 9.503, 20.164], [4.779, 0.324, 21.956], [10.026, 4.458, 22.248], [8.278, 5.577, 21.952], [6.53, 0.647, 23.77], [3.166, 4.211, 19.962], [4.748, 8.564, 19.556], [4.778, 7.047, 23.344], [8.232, 2.933, 19.742], [1.27, 8.301, 21.76], [8.281, 3.051, 21.763], [9.546, 1.626, 19.062], [6.673, 1.735, 19.364], [1.847, 8.767, 17.702], [1.278, 0.328, 21.954], [3.025, 4.46, 22.25], [4.777, 5.574, 21.957], [5.01, 3.571, 15.778], [2.981, 9.614, 20.176], [6.53, 3.089, 23.718], [5.008, 1.577, 15.942], [8.28, 0.328, 21.951], [3.186, 7.167, 19.696], [4.551, 5.99, 17.681], [1.277, 3.05, 21.768], [3.024, 8.34, 23.711], [6.528, 5.899, 23.77], [8.28, 1.794, 23.345], [6.528, 4.461, 22.247], [6.4, 5.403, 18.231], [4.779, 8.299, 21.76], [7.889, 2.036, 15.59], [9.986, 9.088, 19.996], [10.008, 5.26, 18.376], [6.99, 7.174, 13.183], [9.948, 4.202, 20.104], [8.324, 3.915, 17.933], [8.28, 7.047, 23.343], [3.148, 4.054, 15.491], [10.024, 3.087, 23.721], [2.825, 5.629, 18.531], [1.27, 4.639, 15.612], [1.275, 7.048, 23.344], [8.159, 9.192, 14.361], [10.025, 5.895, 23.772], [10.029, 9.709, 22.245], [10.028, 0.644, 23.772], [1.276, 5.575, 21.956], [4.107, 10.264, 16.2], [8.547, 4.19, 13.797], [0.891, 5.391, 13.752], [8.487, 3.962, 15.742], [3.028, 3.089, 23.723], [1.277, 1.794, 23.35], [4.849, 9.526, 17.834], [10.038, 2.485, 13.203], [4.509, 7.853, 13.439], [7.994, 0.732, 17.535], [6.214, 7.101, 19.402], [6.692, 4.98, 16.099], [4.503, 5.721, 12.354], [6.84, 4.95, 12.512], [6.462, 1.068, 14.0], [0.808, 8.598, 15.358], [8.484, 4.759, 10.892], [5.353, 9.734, 14.741], [2.151, 0.359, 15.852], [3.416, 1.626, 19.011], [9.071, 8.0, 16.126], [5.748, 3.309, 13.916], [7.927, 9.011, 17.783], [1.49, 9.945, 12.276], [1.34, 2.378, 19.429], [1.607, 1.909, 12.16]]}, "notes_on_the_results": {"known_limit": "Where our DFT code holds a lanthanide's 4f shell in the core, it uses pslibrary's PAW files with an added f projector. That projector was set by agreement with VASP, so a repeat in VASP isn't wholly independent. "}, "run_times": ["melt and quench of 2 cells with the learned potential PET-MAD, 64 runs (164 atoms): 1,977 to 4,476 s each on 4 vCPUs (AMD EPYC, Intel Xeon).", "r²SCAN relaxation in our DFT code, 128 runs (164 atoms): 141 to 1,120 s each on 16 vCPUs (AMD EPYC, Intel Xeon).", "HSE06 single point in our DFT code, 4 runs (164 atoms): 504 to 854 s each on 16 vCPUs (AMD EPYC, Intel Xeon)."]}